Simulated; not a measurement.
{"material": "ZrO2 with Tm on 12.5% of the cation sites and compensating vacancies on 3.12% of the O sites, stress-free", "series": ["ZrO2 with 4 X on cation sites and 2 anion vacancies, in a cell of 32 formula units, stress-free: the element X changes", "Fluorite oxides with 4 Tm on cation sites and 2 anion vacancies, in a cell of 32 formula units, stress-free: the host changes", "ZrO2 with 2n Tm on cation sites and n anion vacancies, in a cell of 32 formula units, stress-free: the number n changes"], "method": "Plane-wave PAW DFT in our DFT code, with static nuclei, in a neutral periodic cell of 32 formula units, Zr28Tm4O62. Structures were searched with the learned potential PET-MAD, which also proposed the steps, and relaxed on r²SCAN+rVV10's forces at the k-point (¼, ¼, ¼). Values in r²SCAN, PBEsol and LDA are each relaxed again in that functional, on its own lattice, and HSE06's are single points on the r²SCAN+rVV10 structures. Energies, gaps and charges are taken on four k-points that include Γ, after a search for lower electronic states, which also tries spin in the main method, and in the others if the gap is narrow. A gap is between the last filled and the first empty level there, a defect's included. The smooth cutoff is centred at 570 eV, or 510 eV in HSE06. The cell's edges are free and its angles held, but for the monoclinic phase's own. The polar phase's long axis is a, its polar and spacer layers alternate along b, and its polar axis is c. Space groups are those of the pure oxides. Each phase was tested for a plateau by relaxing its atoms further, towards 0.001 eV/Å, and then its cell if they moved, and any fall of over 0.5 meV per formula unit was kept. The cations are in one fixed quasi-random arrangement. The 4f shell of Tm is held in the core. Coordinations are Hoppe's effective ones, with their weighted bond lengths. PET-MAD tried each compensating vacancy or guest anion on each site in turn, separately in each stress-free phase. With several such vacancies that reaches only a few of their arrangements, so a phase's lowest one may lie several to tens of meV per formula unit under the one that is given. The search for the tetragonal phase leans against forms in which Hf and Zr lose their eighth bond, and of two searches for a sevenfold phase, one that keeps it whole is preferred to one that half collapses. Two cells' levels are lined up by the mean electrostatic potential at their O atoms. There is no vibrational, surface or interface energy.", "known_errors": ["The checks against measurements give mean differences, for r²SCAN+rVV10 unless another method is named. Our marks were set beforehand. A value's is in brackets, and changes between compositions or stresses have to be within 50% of their size, with 80% going the right way.", "The polar phase's lattice constants, against measured ones of HfO2 with Ce, Y or Zr and of ZrO2: 0.6% off on 16 values (mark 1%). This met our marks.", "The HSE06 gap, against a film of Hf0.5Zr0.5O2: 6% too high on 1 value (mark 10%). This met our marks.", "The tetragonal phase's energy over the monoclinic's at 0 K, against the heats of that change in hot HfO2 and ZrO2: 28% too high on 2 values (mark 30%); the change is 98% off. This missed our marks.", "Whether the dopants with which one lab found a high remanent polarisation (Y, La, Sr, Ba, Nd, Sm and Er) favour polar over monoclinic HfO2, at 6.25%, more than those with a low one (Al, Ga, In, Mg, Co and Ni): 42 of 42 pairs go the right way. This met our marks. The order within either group wasn't tested.", "Which way HfO2's phases move with more Y, Sr, Ba, Mg or Ce, against experiment: 5 of 6 go the right way. This met our marks. The wrong one is Mg's.", "Other dopants weren't checked, nor the effects of vacancies or strain.", "VASP's r²SCAN+rVV10 differs by 6% on 23 energies (of 36 meV per formula unit on average).", "In undoped crystals, on 33 energies (of 47 meV per formula unit on average), the differences from the RPA are 6% for r²SCAN+rVV10, 33% for r²SCAN, 13% for PBEsol, 35% for LDA and 50% for HSE06.", "A doped cell's stress-free phases are searched twice, the second time harder. So a lower form may remain.", "Another quasi-random arrangement of the dopants changed 84 energies between phases by 24% on average, and 28 meV per formula unit at most."], "energy_over_the_polar_phase_meV_per_formula_unit": {"monoclinic (P2₁/c)": {"r²SCAN+rVV10": -15.3, "r²SCAN": -33.9, "PBEsol": -34.8, "LDA": -17.3, "HSE06": -48.4, "methods_agree_on_the_sign": "yes"}, "antipolar orthorhombic (Pbca)": {"r²SCAN+rVV10": -10.4, "r²SCAN": -8.8, "PBEsol": -9.8, "LDA": -9.2, "HSE06": -7.0, "methods_agree_on_the_sign": "yes"}, "tetragonal (P4₂/nmc)": {"r²SCAN+rVV10": -39.9, "r²SCAN": -32.0, "PBEsol": -37.8, "LDA": -58.4, "HSE06": -32.2, "methods_agree_on_the_sign": "yes"}}, "lowest_of_these": {"r²SCAN+rVV10": "tetragonal", "r²SCAN": "monoclinic or tetragonal (within 2 meV)", "PBEsol": "tetragonal", "LDA": "tetragonal", "HSE06": "monoclinic"}, "r²SCAN+rVV10_over_the_polar_phase_in_two_other_quasi_random_arrangements_searched_once_meV_per_formula_unit": [{"monoclinic": -15.7, "antipolar": -11.4, "tetragonal": -38.8}, {"monoclinic": -19.9, "antipolar": -5.1, "tetragonal": -37.3}], "changes": {"from": "ZrO2, stress-free", "the monoclinic (P2₁/c) phase's energy over the polar phase's, in meV per formula unit": {"r²SCAN+rVV10": 18.9, "r²SCAN": 16.5, "PBEsol": 17.9, "LDA": 22.2, "HSE06": 14.3, "methods_agree_on_the_sign": "yes"}, "the antipolar orthorhombic (Pbca) phase's energy over the polar phase's, in meV per formula unit": {"r²SCAN+rVV10": 3.4, "r²SCAN": 1.2, "PBEsol": 1.4, "LDA": 4.0, "HSE06": 0.4, "methods_agree_on_the_sign": "too close to tell"}, "the tetragonal (P4₂/nmc) phase's energy over the polar phase's, in meV per formula unit": {"r²SCAN+rVV10": -66.7, "r²SCAN": -62.4, "PBEsol": -63.8, "LDA": -68.5, "HSE06": -63.9, "methods_agree_on_the_sign": "yes"}, "the polar phase's gap, in eV": {"r²SCAN+rVV10": -0.36, "r²SCAN": -0.35, "PBEsol": -0.26, "LDA": -0.31, "HSE06": -0.39, "methods_agree_on_the_sign": "yes"}, "the polar phase's last filled and first empty levels, in eV": {"HSE06": [0.05, -0.34]}}, "phases": {"polar orthorhombic (Pca2₁)": {"search": "PET-MAD relaxed 171 starts, of which 164 kept this phase, and r²SCAN+rVV10 refined 18.", "r²SCAN+rVV10": {"a_b_c_A": [5.253, 5.106, 5.129], "volume_per_cation_site_A3": 34.39, "by_element": {"Tm": {"coordination": 6.7, "bond_A": 2.262, "bader_charge_e": 2.21}, "Zr": {"coordination": 6.5, "bond_A": 2.139, "bader_charge_e": 2.68}, "O": {"coordination": 3.4, "bond_A": 2.151, "bader_charge_e": -1.35}}, "mean_anion_shifts_from_fluorite_A": {"tetragonal_along_a": 0.295, "polar_along_c": 0.221, "antipolar_along_c": 0.209}, "rms_shift_from_the_pure_phase_A": 0.2}, "r²SCAN": {"a_b_c_A": [5.269, 5.116, 5.142]}, "PBEsol": {"a_b_c_A": [5.246, 5.092, 5.118]}, "LDA": {"a_b_c_A": [5.191, 5.059, 5.077]}, "gap_eV": {"r²SCAN+rVV10": 4.04, "r²SCAN": 4.05, "PBEsol": 3.61, "LDA": 3.59, "HSE06": 5.13}, "lowest_sites_found": [{"what": "anion vacancy", "bonded_sites": ["Zr", "Zr", "Zr"], "nearest_dopant_A": 3.5, "nearest_vacancy_A": 3.0}, {"what": "anion vacancy", "bonded_sites": ["Tm", "Zr", "Zr"], "nearest_dopant_A": 2.0, "nearest_vacancy_A": 3.0}]}, "monoclinic (P2₁/c)": {"search": "PET-MAD relaxed 171 starts, of which 171 kept this phase, and r²SCAN+rVV10 refined 18.", "r²SCAN+rVV10": {"a_b_c_A": [5.356, 5.198, 5.211], "angles_deg": [90.0, 90.0, 99.1], "volume_per_cation_site_A3": 35.81, "by_element": {"Tm": {"coordination": 6.8, "bond_A": 2.256, "bader_charge_e": 2.21}, "Zr": {"coordination": 6.4, "bond_A": 2.132, "bader_charge_e": 2.67}, "O": {"coordination": 3.4, "bond_A": 2.145, "bader_charge_e": -1.35}}}, "r²SCAN": {"a_b_c_A": [5.373, 5.212, 5.223], "angles_deg": [90.0, 90.0, 99.3]}, "PBEsol": {"a_b_c_A": [5.343, 5.19, 5.207], "angles_deg": [90.0, 90.0, 99.5]}, "LDA": {"a_b_c_A": [5.298, 5.15, 5.168], "angles_deg": [90.0, 90.0, 99.5]}, "gap_eV": {"r²SCAN+rVV10": 4.1, "r²SCAN": 4.15, "PBEsol": 3.66, "LDA": 3.6, "HSE06": 5.21}, "last_filled_and_first_empty_levels'_shifts_from_the_polar_phase_eV": {"HSE06": [-0.09, -0.01]}, "lowest_sites_found": [{"what": "anion vacancy", "bonded_sites": ["Zr", "Zr", "Zr"], "nearest_dopant_A": 3.6, "nearest_vacancy_A": 9.6}, {"what": "anion vacancy", "bonded_sites": ["Zr", "Zr", "Zr"], "nearest_dopant_A": 4.6, "nearest_vacancy_A": 9.6}]}, "antipolar orthorhombic (Pbca)": {"search": "PET-MAD relaxed 171 starts, of which 171 kept this phase, and r²SCAN+rVV10 refined 18.", "r²SCAN+rVV10": {"a_b_c_A": [5.255, 5.087, 5.13], "volume_per_cation_site_A3": 34.28, "by_element": {"Tm": {"coordination": 6.6, "bond_A": 2.257, "bader_charge_e": 2.21}, "Zr": {"coordination": 6.6, "bond_A": 2.142, "bader_charge_e": 2.68}, "O": {"coordination": 3.4, "bond_A": 2.151, "bader_charge_e": -1.35}}}, "r²SCAN": {"a_b_c_A": [5.267, 5.099, 5.145]}, "PBEsol": {"a_b_c_A": [5.243, 5.076, 5.119]}, "LDA": {"a_b_c_A": [5.201, 5.04, 5.077]}, "gap_eV": {"r²SCAN+rVV10": 4.19, "r²SCAN": 4.21, "PBEsol": 3.71, "LDA": 3.71, "HSE06": 5.31}, "last_filled_and_first_empty_levels'_shifts_from_the_polar_phase_eV": {"HSE06": [-0.11, 0.06]}, "lowest_sites_found": [{"what": "anion vacancy", "bonded_sites": ["Tm", "Zr", "Zr"], "nearest_dopant_A": 2.1, "nearest_vacancy_A": 3.0}, {"what": "anion vacancy", "bonded_sites": ["Zr", "Zr", "Zr"], "nearest_dopant_A": 3.6, "nearest_vacancy_A": 3.0}]}, "tetragonal (P4₂/nmc)": {"search": "PET-MAD relaxed 171 starts, of which 171 kept this phase, and r²SCAN+rVV10 refined 18.", "r²SCAN+rVV10": {"a_b_c_A": [5.113, 5.119, 5.155], "volume_per_cation_site_A3": 33.73, "by_element": {"Tm": {"coordination": 7.8, "bond_A": 2.309, "bader_charge_e": 2.23}, "Zr": {"coordination": 6.8, "bond_A": 2.157, "bader_charge_e": 2.69}, "O": {"coordination": 3.5, "bond_A": 2.173, "bader_charge_e": -1.36}}, "rms_shift_from_the_pure_phase_A": 0.19, "share_of_Hf_and_Zr_with_eight_bonds_of_those_that_vacancies_allow": 0.9}, "r²SCAN": {"a_b_c_A": [5.126, 5.131, 5.177]}, "PBEsol": {"a_b_c_A": [5.1, 5.107, 5.136]}, "LDA": {"a_b_c_A": [5.057, 5.066, 5.079]}, "gap_eV": {"r²SCAN+rVV10": 4.44, "r²SCAN": 4.46, "PBEsol": 3.9, "LDA": 3.86, "HSE06": 5.57}, "last_filled_and_first_empty_levels'_shifts_from_the_polar_phase_eV": {"HSE06": [-0.09, 0.35]}, "lowest_sites_found": [{"what": "anion vacancy", "bonded_sites": ["Zr", "Zr", "Zr", "Zr"], "nearest_dopant_A": 4.2, "nearest_vacancy_A": 5.7}, {"what": "anion vacancy", "bonded_sites": ["Zr", "Zr", "Zr", "Zr"], "nearest_dopant_A": 4.0, "nearest_vacancy_A": 5.7}]}, "non-polar orthorhombic (Pbcn)": {"search": "PET-MAD relaxed 387 starts, of which 0 kept this phase, and r²SCAN+rVV10 refined 2.", "not_found": "In r²SCAN+rVV10 it relaxed to a structure nearer to the tetragonal phase. It ended 0.14 Å rms from the pure tetragonal phase, with 0 atoms over 0.7 Å from its sites, and 9% of the way to the antipolar phase. That end lies at -16.4 meV per formula unit from the polar phase."}}, "r²SCAN+rVV10_structure_of_the_polar_phase": {"cell_A": [[10.506, 0.0, 0.0], [0.0, 10.211, 0.0], [0.0, 0.0, 10.258]], "fractional_positions": {"Tm": "0.0143 0.0050 0.0006; 0.2417 0.5119 0.2579; 0.5066 0.5127 0.5023; 0.4853 0.7374 0.7590", "Zr": "0.0177 0.0068 0.4947; 0.9858 0.2431 0.2484; 0.9895 0.2440 0.7522; 0.0172 0.5066 0.0032; 0.0119 0.5053 0.4984; 0.9848 0.7393 0.2462; 0.9805 0.7384 0.7458; 0.2336 0.0073 0.2445; 0.2380 0.0134 0.7478; 0.2648 0.2415 0.0003; 0.2658 0.2468 0.5008; 0.2321 0.5077 0.7518; 0.2620 0.7432 0.0031; 0.2472 0.7444 0.5136; 0.5135 0.0076 0.9964; 0.5068 0.0205 0.5005; 0.4823 0.2429 0.2454; 0.4892 0.2452 0.7572; 0.5142 0.5044 0.0000; 0.4965 0.7378 0.2371; 0.7370 0.0102 0.2464; 0.7588 0.0060 0.7621; 0.7652 0.2453 0.0033; 0.7652 0.2412 0.5008; 0.7345 0.5048 0.2499; 0.7338 0.5053 0.7470; 0.7631 0.7382 0.9911; 0.7608 0.7359 0.4921", "O": "0.1351 0.1452 0.1252; 0.1160 0.1439 0.3747; 0.1397 0.1369 0.6224; 0.1248 0.1426 0.8666; 0.0656 0.4076 0.1792; 0.1801 0.4126 0.4429; 0.0640 0.4081 0.6801; 0.1822 0.4075 0.9293; 0.1320 0.6468 0.1250; 0.1080 0.6482 0.3825; 0.1253 0.6375 0.6283; 0.1095 0.6429 0.8755; 0.0765 0.9006 0.1782; 0.1865 0.9087 0.4196; 0.0929 0.8880 0.6560; 0.1792 0.8961 0.9050; 0.3855 0.1032 0.1235; 0.3688 0.0957 0.3769; 0.3905 0.1259 0.6269; 0.3685 0.1047 0.8740; 0.3227 0.3368 0.1678; 0.4199 0.3420 0.4109; 0.3188 0.3467 0.6776; 0.4325 0.3394 0.9252; 0.3928 0.6097 0.1264; 0.3699 0.6603 0.3828; 0.3639 0.6136 0.6335; 0.3615 0.6055 0.8831; 0.3279 0.8457 0.1795; 0.3820 0.8778 0.6157; 0.4192 0.8492 0.9285; 0.6349 0.1400 0.1256; 0.6154 0.1422 0.3767; 0.6382 0.1050 0.6275; 0.6206 0.1382 0.8762; 0.5710 0.4045 0.1720; 0.6844 0.4005 0.4226; 0.5734 0.4001 0.6771; 0.6816 0.4020 0.9235; 0.6370 0.6401 0.1212; 0.6195 0.6399 0.3660; 0.6360 0.6469 0.6256; 0.6188 0.6290 0.8786; 0.5777 0.9036 0.1624; 0.6338 0.8862 0.4255; 0.6574 0.8875 0.8879; 0.8796 0.1091 0.1335; 0.8613 0.1024 0.3812; 0.8982 0.1040 0.6302; 0.8664 0.1165 0.8789; 0.8196 0.3431 0.1762; 0.9316 0.3362 0.4288; 0.8161 0.3350 0.6776; 0.9339 0.3422 0.9289; 0.8825 0.6095 0.1209; 0.8658 0.6034 0.3726; 0.8798 0.6063 0.6225; 0.8650 0.6063 0.8721; 0.8219 0.8484 0.1593; 0.9181 0.8486 0.4137; 0.8151 0.8482 0.6556; 0.9065 0.8540 0.8945"}}, "run_times": ["one phase's search with PET-MAD, and its r²SCAN+rVV10 relaxations in our DFT code, 20 runs (94 atoms): 826 to 6,110 s each on 8 vCPUs (AMD EPYC, AMD EPYC 9755, Intel Xeon).", "tighter r²SCAN+rVV10 relaxations of the phases in our DFT code, 12 runs (94 atoms): 51 to 81 s each on 8 vCPUs (AMD EPYC 9755).", "r²SCAN+rVV10 single points in our DFT code, with a search for lower electronic states and Bader charges (94 atoms): 987 s on 8 vCPUs (AMD EPYC 9755).", "the phases, bands and saddle relaxed again in r²SCAN, in our DFT code, with steps from PET-MAD (94 atoms): 242 s on 8 vCPUs (AMD EPYC 9755).", "tighter r²SCAN relaxations of the phases in our DFT code (94 atoms): 188 s on 8 vCPUs (AMD EPYC 9755).", "r²SCAN single points in our DFT code, with a search for lower electronic states (94 atoms): 402 s on 8 vCPUs (AMD EPYC 9755).", "the phases, bands and saddle relaxed again in PBEsol, in our DFT code, with steps from PET-MAD (94 atoms): 183 s on 8 vCPUs (AMD EPYC 9755).", "tighter PBEsol relaxations of the phases in our DFT code (94 atoms): 217 s on 8 vCPUs (AMD EPYC 9755).", "PBEsol single points in our DFT code, with a search for lower electronic states (94 atoms): 252 s on 8 vCPUs (AMD EPYC 9755).", "the phases, bands and saddle relaxed again in LDA, in our DFT code, with steps from PET-MAD (94 atoms): 246 s on 8 vCPUs (AMD EPYC 9755).", "tighter LDA relaxations of the phases in our DFT code (94 atoms): 174 s on 8 vCPUs (AMD EPYC 9755).", "LDA single points in our DFT code, with a search for lower electronic states (94 atoms): 233 s on 8 vCPUs (AMD EPYC 9755).", "HSE06 single points in our DFT code, with a search for lower electronic states (94 atoms): 38 s on one H100.", "r²SCAN+rVV10 single points in our DFT code, with a search for lower electronic states, 2 runs (94 atoms): 174 to 200 s each on 8 vCPUs (AMD EPYC 9755)."]}